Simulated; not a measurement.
{"material": "amorphous SiO₂/largely crystalline HfO₂ with an oxide layer of 75% Pm and 25% Eu", "family": "dipole layers between amorphous silica and largely crystalline hafnia", "design": {"dopant": "Eu", "codopant": "Pm", "share": 75}, "added_cations_1e14_per_cm2": {"Eu": 1.81, "Pm": 5.44}, "method": "Learned potentials made this structure. NEP89 quenched the two films, and PET-MAD relaxed them, and then, with every mass set to 25 u, melted the middle of the stack at 5000 K, held it at 3200 K for 4.5 ps, cooled it to 1400 K in 9 ps and then to 100 K, and relaxed it. r²SCAN in VASP at 420 eV (PAW, Γ point, dipole correction) then relaxed it for up to 12 steps, towards 0.12 eV/Å. Atoms tagged 0 stayed where the potentials put them, and those tagged 2 moved as one body. A threshold shift is the vacuum step of a blank, which is the same stack with a layer of HfO₂, less this stack's. The learned potential is poor for open 4f shells, so it melted Y in place of Eu, and only the DFT relaxation tells the two apart. There Eu is trivalent, with its 4f electrons held in the core, so their levels are left out of the gap. The learned potential is poor for open 4f shells, so it melted La in place of Pm, and only the DFT relaxation tells the two apart. There Pm is trivalent, with its 4f electrons held in the core, so their levels are left out of the gap. Our DFT code has no PAW file of Eu, Gd or Yb with 4f in the core, so VASP calculated these cells. The undoped ones are our DFT code's.", "check_against_measurements": "This method missed its check: for six elements, differences between mean shifts were 0.32 V off, where 0.25 was allowed and predicting no change gives 0.44. That supports a large change's direction, and not its size. The other quantities are unchecked. No measured shift was compared for Eu. No measured shift was compared for Pm.", "limits": "There is no silicon channel, gate metal or fixed charge, and the layer was put at the interface by hand. The potentials have no explicit long-range electrostatics. PET-MAD's energies favour large dipoles more than r²SCAN's do, so it probably exaggerates differences between layers. The slab's free faces can set its gap. The melt's height is fixed by an assumed volume for each oxide, which the added thickness mostly repeats.", "note": "This is one small glass. Its step scatters from glass to glass by 0.6 to 1.2 V, depending on the layer, so only the mean of many is a prediction. A state's shares are of its weight inside VASP's PAW spheres, and another division would give other shares.", "caution": "Some of these results are doubtful; see the notes after them.", "zero_of_the_shifts": "The blank only adds HfO₂ to HfO₂, which should shift nothing, yet its vacuum step lies 0.26 ± 0.05 V from that of the stack with no layer, for an unknown cause. So the zero of these shifts is unsure by about that much, and those from the blank were mostly more negative than the measured ones.", "threshold_shift_of_all_cells_V": {"mean": -0.5, "standard_error": 0.063, "cells": 128, "mean_from_the_stack_with_no_layer": -0.236}, "r2SCAN": {"vacuum_step_hafnia_less_silica_eV": 0.251, "slab_gap_eV": 3.609, "highest_filled_state_shares": {"O": 0.92, "Si": 0.0, "Hf": 0.08, "Pm": 0.0, "Eu": 0.0}, "lowest_empty_state_shares": {"O": 0.46, "Si": 0.25, "Hf": 0.05, "Pm": 0.23, "Eu": 0.01}, "threshold_shift_V": -1.752, "largest_force_left_eV_per_angstrom": 0.177, "dopants": {"Eu": {"effective_coordination_number": 6.08, "oxygen_bond_angstrom": 2.325, "share_of_its_oxygens_on_Si": 0.46, "share_of_its_oxygens_on_Hf": 0.62}, "Pm": {"effective_coordination_number": 4.91, "oxygen_bond_angstrom": 2.326, "share_of_its_oxygens_on_Si": 0.38, "share_of_its_oxygens_on_Hf": 0.62}}, "Si_O_Si_bridges": 41, "oxygens_on_one_Si": 14, "O_O_bonds": 0}, "structure_from_the_learned_potentials": {"cell_angstrom": [10.5, 10.5, 30.0], "elements": "O Si O O O O Si O O O Si O O O Si O O Si O Si O Si O O O Si O Si Si O Si Si O O O O Si O O O O O Si O O O O O Si Si Si Si O O O O O O O O Si O O Si Si Si O O Si O Si O O Hf O Hf Hf Hf Hf O Hf O Hf Hf O O Hf O Hf O Hf O Hf O O Hf O O O Hf O Hf O O O O O O O O O O Hf O O O O O O O O O O O Hf Hf Hf O Hf O O Hf O O O O Hf O Hf O Hf O O O O Pm O Pm O O O O Eu O Pm O O Pm O Pm Pm O O Eu", "tags": "01010000100110100100010101110100001000111101111011010101101111101001001111221122122112121211222211111221222112212122211112221221111212111222212111111111111111111111", "positions_angstrom": [[2.121, 7.28, 5.441], [6.57, 8.63, 10.115], [10.264, 1.556, 8.176], [7.494, 3.001, 12.471], [2.691, 8.242, 7.931], [8.355, 8.876, 6.996], [4.831, 10.38, 6.325], [0.05, 10.174, 6.216], [5.453, 1.821, 11.391], [6.27, 8.581, 8.564], [0.687, 0.964, 6.953], [0.638, 0.712, 16.387], [1.36, 2.329, 10.104], [10.127, 7.461, 5.812], [2.075, 6.446, 11.301], [0.096, 8.623, 8.228], [5.405, 4.219, 6.591], [5.214, 5.804, 10.386], [1.073, 3.748, 7.781], [0.381, 2.865, 8.936], [3.674, 9.359, 5.747], [8.832, 2.129, 12.749], [3.021, 3.514, 5.918], [7.982, 8.804, 12.88], [0.8, 4.905, 5.458], [5.956, 3.216, 12.064], [2.541, 2.977, 13.5], [1.396, 10.056, 15.58], [0.868, 6.426, 6.025], [5.81, 4.477, 11.05], [1.425, 3.586, 6.206], [3.498, 0.993, 8.548], [4.831, 1.484, 5.851], [4.603, 10.494, 7.918], [8.094, 9.09, 10.366], [6.742, 6.724, 6.834], [9.913, 8.779, 6.766], [4.023, 2.496, 8.15], [3.487, 0.69, 10.132], [9.082, 5.561, 11.742], [9.229, 1.742, 14.213], [5.483, 10.435, 15.366], [6.857, 8.356, 7.078], [3.715, 6.192, 11.07], [3.52, 5.386, 14.487], [9.894, 3.947, 9.723], [6.107, 7.158, 10.732], [1.055, 6.288, 7.644], [3.722, 3.801, 14.23], [4.191, 9.673, 15.96], [1.317, 7.613, 8.534], [0.67, 8.516, 13.053], [0.813, 2.128, 5.803], [10.401, 9.218, 11.773], [2.126, 0.716, 7.695], [3.772, 10.484, 12.545], [1.143, 9.843, 13.914], [6.137, 9.443, 6.082], [8.777, 0.759, 11.813], [1.483, 7.283, 10.072], [4.626, 0.436, 11.286], [10.073, 3.09, 12.172], [1.178, 5.122, 11.486], [5.452, 5.758, 7.205], [8.789, 9.631, 11.761], [3.242, 7.932, 6.413], [4.287, 6.706, 6.598], [5.578, 9.648, 10.922], [4.372, 2.923, 6.607], [5.309, 5.519, 8.811], [10.147, 4.469, 11.249], [10.188, 7.568, 13.848], [0.622, 4.467, 20.568], [7.828, 5.571, 18.992], [2.575, 3.283, 22.538], [4.325, 4.698, 23.023], [0.779, 4.96, 18.342], [9.533, 3.032, 20.376], [4.324, 9.945, 23.037], [6.079, 5.81, 22.743], [6.193, 8.402, 20.506], [9.574, 3.28, 22.542], [0.824, 4.695, 23.023], [4.102, 5.526, 19.02], [2.275, 6.348, 18.601], [2.574, 0.558, 22.741], [8.031, 0.177, 19.067], [4.324, 8.571, 24.509], [0.666, 0.297, 19.313], [7.821, 3.322, 24.496], [6.018, 1.681, 16.253], [4.492, 9.657, 20.87], [9.576, 2.029, 24.125], [2.574, 8.531, 22.553], [4.321, 3.326, 24.494], [0.826, 9.943, 23.037], [2.498, 0.926, 18.841], [7.861, 4.356, 20.901], [9.206, 4.029, 18.615], [8.319, 6.747, 13.181], [0.836, 1.892, 20.645], [7.827, 4.695, 23.027], [0.824, 6.129, 24.554], [7.891, 9.704, 20.91], [4.325, 0.886, 24.554], [6.072, 3.285, 22.539], [6.072, 8.533, 22.554], [7.766, 7.084, 20.288], [0.864, 3.362, 17.091], [0.825, 0.885, 24.555], [0.828, 3.324, 24.494], [3.969, 9.353, 17.517], [2.575, 7.276, 24.133], [2.745, 3.758, 18.761], [7.83, 6.129, 24.557], [9.574, 0.552, 22.746], [6.077, 0.558, 22.743], [6.252, 9.703, 18.896], [9.668, 9.435, 18.678], [4.455, 5.84, 17.109], [4.463, 1.822, 20.406], [9.576, 5.808, 22.739], [9.573, 8.529, 22.552], [4.325, 6.13, 24.553], [6.049, 3.159, 20.463], [7.823, 9.943, 23.039], [6.075, 2.033, 24.124], [9.799, 6.425, 18.636], [2.678, 2.785, 20.492], [9.654, 1.525, 18.883], [7.122, 3.265, 15.862], [2.576, 2.034, 24.123], [4.221, 4.368, 20.885], [2.574, 5.81, 22.738], [7.419, 6.475, 17.309], [7.552, 1.87, 20.157], [4.397, 0.078, 19.115], [7.825, 0.884, 24.559], [9.576, 7.276, 24.133], [0.825, 8.571, 24.509], [6.077, 7.278, 24.134], [7.61, 0.893, 17.168], [7.82, 8.57, 24.51], [0.811, 9.691, 20.882], [6.054, 4.41, 18.896], [9.342, 2.474, 16.464], [1.261, 8.6, 16.212], [9.549, 7.394, 16.475], [4.844, 1.619, 17.788], [2.927, 0.192, 15.579], [5.011, 7.008, 19.845], [5.123, 3.618, 13.36], [2.67, 6.755, 16.282], [4.197, 3.037, 15.613], [1.655, 1.469, 12.165], [0.704, 5.876, 16.49], [1.99, 7.586, 12.522], [10.034, 7.784, 20.456], [3.983, 8.283, 15.133], [6.201, 5.364, 15.648], [4.705, 8.054, 13.024], [8.456, 5.934, 14.898], [6.311, 6.631, 13.485], [2.627, 2.202, 16.965]]}, "structure_after_r2SCAN": {"cell_angstrom": [10.5, 10.5, 30.0], "elements": "O Si O O O O Si O O O Si O O O Si O O Si O Si O Si O O O Si O Si Si O Si Si O O O O Si O O O O O Si O O O O O Si Si Si Si O O O O O O O O Si O O Si Si Si O O Si O Si O O Hf O Hf Hf Hf Hf O Hf O Hf Hf O O Hf O Hf O Hf O Hf O O Hf O O O Hf O Hf O O O O O O O O O O Hf O O O O O O O O O O O Hf Hf Hf O Hf O O Hf O O O O Hf O Hf O Hf O O O O Pm O Pm O O O O Eu O Pm O O Pm O Pm Pm O O Eu", "tags": "01010000100110100100010101110100001000111101111011010101101111101001001111221122122112121211222211111221222112212122211112221221111212111222212111111111111111111111", "positions_angstrom": [[2.121, 7.28, 5.441], [6.589, 8.58, 10.122], [10.264, 1.556, 8.176], [7.592, 2.85, 12.276], [2.691, 8.242, 7.931], [8.355, 8.876, 6.996], [4.831, 10.38, 6.325], [0.05, 10.174, 6.216], [5.435, 1.71, 11.413], [6.27, 8.581, 8.564], [0.687, 0.964, 6.953], [0.522, 0.341, 16.402], [1.4, 2.289, 10.05], [10.127, 7.461, 5.812], [2.115, 6.376, 11.289], [0.096, 8.623, 8.228], [5.405, 4.219, 6.591], [5.25, 5.742, 10.404], [1.073, 3.748, 7.781], [0.381, 2.865, 8.936], [3.674, 9.359, 5.747], [8.908, 2.027, 12.758], [3.021, 3.514, 5.918], [7.976, 8.671, 12.831], [0.8, 4.905, 5.458], [6.026, 3.099, 12.03], [2.746, 2.67, 13.201], [1.284, 9.695, 15.585], [0.868, 6.426, 6.025], [5.802, 4.376, 11.037], [1.425, 3.586, 6.206], [3.498, 0.993, 8.548], [4.831, 1.484, 5.851], [4.603, 10.494, 7.918], [8.108, 9.072, 10.336], [6.742, 6.724, 6.834], [9.913, 8.779, 6.766], [4.023, 2.496, 8.15], [3.476, 0.635, 10.121], [9.09, 5.414, 11.811], [9.131, 1.725, 14.277], [5.416, 10.051, 15.28], [6.857, 8.356, 7.078], [3.764, 6.151, 11.083], [3.502, 4.927, 14.584], [9.893, 3.892, 9.758], [6.164, 7.092, 10.73], [1.055, 6.288, 7.644], [3.812, 3.412, 14.163], [4.138, 9.269, 15.904], [1.317, 7.613, 8.534], [0.648, 8.313, 13.051], [0.813, 2.128, 5.803], [10.419, 8.981, 11.726], [2.126, 0.716, 7.695], [3.686, 10.316, 12.487], [1.045, 9.65, 13.913], [6.137, 9.443, 6.082], [8.983, 0.619, 11.87], [1.549, 7.236, 10.053], [4.596, 0.337, 11.296], [10.189, 2.956, 12.193], [1.208, 5.056, 11.442], [5.452, 5.758, 7.205], [8.843, 9.496, 11.755], [3.242, 7.932, 6.413], [4.287, 6.706, 6.598], [5.571, 9.56, 10.944], [4.372, 2.923, 6.607], [5.309, 5.519, 8.811], [10.192, 4.366, 11.301], [10.154, 7.357, 13.831], [0.656, 3.836, 20.538], [7.812, 5.003, 18.97], [2.56, 2.691, 22.494], [4.31, 4.105, 22.979], [0.782, 4.507, 18.357], [9.529, 2.489, 20.353], [4.31, 9.352, 22.993], [6.064, 5.217, 22.699], [6.099, 7.87, 20.457], [9.559, 2.687, 22.498], [0.81, 4.102, 22.979], [4.123, 4.984, 18.993], [2.32, 5.817, 18.557], [2.56, -0.035, 22.697], [7.944, -0.311, 18.977], [4.309, 7.978, 24.465], [0.629, -0.237, 19.26], [7.806, 2.73, 24.452], [5.984, 1.307, 16.216], [4.464, 9.154, 20.824], [9.561, 1.436, 24.081], [2.559, 7.939, 22.509], [4.306, 2.733, 24.45], [0.811, 9.351, 22.993], [2.458, 0.364, 18.776], [7.86, 3.774, 20.871], [9.19, 3.493, 18.599], [8.288, 6.606, 13.216], [0.82, 1.313, 20.592], [7.812, 4.103, 22.983], [0.81, 5.537, 24.51], [7.896, 9.112, 20.815], [4.31, 0.294, 24.51], [6.057, 2.693, 22.495], [6.058, 7.94, 22.51], [7.602, 6.507, 20.237], [0.776, 2.961, 17.064], [0.811, 0.293, 24.511], [0.813, 2.731, 24.45], [3.97, 8.848, 17.44], [2.56, 6.684, 24.089], [2.727, 3.249, 18.744], [7.816, 5.537, 24.513], [9.56, -0.04, 22.702], [6.062, -0.035, 22.699], [6.193, 9.186, 18.85], [9.569, 8.936, 18.542], [4.54, 5.328, 17.097], [4.414, 1.298, 20.344], [9.561, 5.215, 22.695], [9.558, 7.936, 22.508], [4.31, 5.538, 24.509], [6.008, 2.614, 20.451], [7.809, 9.35, 22.995], [6.06, 1.441, 24.08], [9.804, 5.916, 18.727], [2.628, 2.261, 20.467], [9.598, 0.993, 18.881], [7.072, 2.942, 16.002], [2.561, 1.441, 24.079], [4.203, 3.812, 20.855], [2.559, 5.217, 22.694], [7.473, 5.949, 17.305], [7.462, 1.304, 20.103], [4.361, -0.413, 19.077], [7.81, 0.292, 24.515], [9.562, 6.683, 24.089], [0.81, 7.978, 24.465], [6.062, 6.686, 24.09], [7.569, 0.463, 17.105], [7.805, 7.977, 24.466], [0.735, 9.132, 20.8], [6.044, 3.902, 18.923], [9.27, 2.032, 16.567], [1.131, 8.219, 16.167], [9.576, 6.89, 16.559], [4.833, 1.122, 17.74], [2.84, -0.231, 15.612], [4.866, 6.512, 19.869], [5.313, 3.465, 13.414], [2.707, 6.346, 16.289], [4.206, 2.467, 15.456], [1.658, 1.277, 12.021], [0.683, 5.459, 16.52], [2.016, 7.461, 12.537], [9.677, 7.478, 20.357], [3.902, 7.932, 14.996], [6.254, 5.035, 15.608], [4.78, 8.019, 13.016], [8.417, 5.736, 14.886], [6.274, 6.51, 13.508], [2.574, 1.79, 16.936]]}, "notes_on_the_results": {"known_limit": "Where our DFT code holds a lanthanide's 4f shell in the core, it uses pslibrary's PAW files with an added f projector. That projector was set by agreement with VASP, so a repeat in VASP isn't wholly independent. "}, "run_times": ["melt and quench of 2 cells with the learned potential PET-MAD, 64 runs (164 atoms): 1,916 to 7,999 s each on 4 vCPUs (AMD EPYC, Intel Xeon).", "r²SCAN relaxation in VASP, 128 runs (164 atoms): 861 to 7,116 s each on 16 vCPUs (AMD EPYC, Intel Xeon).", "HSE06 single point in VASP, 4 runs (164 atoms): 1,146 to 2,007 s each on 16 vCPUs (AMD EPYC)."]}